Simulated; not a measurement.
{"formula": "Li2SnO3", "space_group": "C2/c", "property": "Seebeck coefficient against doping and temperature", "of": {"carriers": "electrons"}, "method": {"name": "Boltzmann equation at a constant relaxation time, on HSE06's bands with spin–orbit coupling, as our own script fitted them to its levels and r²SCAN's", "program": "The DFT code and BoltzTraP2 26.3.1", "known_error": "In our only tests with gaps over 1 eV in r²SCAN, on three oxides and TiCoSb, whose gaps reach 2.2 eV, it fell short of all 14 measured coefficients, typically by a third."}, "notes": ["BoltzTraP2 interpolated the bands from 408 k-points that symmetry leaves distinct, and misses further points near the edges by about 4 meV.", "Each mass is that of one parabolic band with as many electrons and the same conductivity or Seebeck coefficient.", "The values without an axis are for grains of all orientations side by side. In so low a symmetry the axes are the conductivity's principal ones, which are found anew at each doping and temperature.", "While one sign of carrier conducts, the coefficient depends on how the relaxation time changes with energy, and not on its length. The second set of values has scattering in proportion to the density of states, which in doped crystals missed measurements by more, nearly always falling short, and sometimes had the wrong sign.", "The highest power factor is sought among the dopings of 10¹⁷ to 10²¹ per cm³ that give the coefficient the carriers' own sign, and leave the Fermi level within 0.5 eV of the gap.", "Doping only moves the Fermi level in the static crystal's bands, which is crude at 10²¹ per cm³. Phonon drag and polarons are left out, and whether the crystal can be so doped or so heated isn't calculated.", "The remaining notes are on the crystal's structure and ground state.", "The gap in r²SCAN is typically 20 to 30% too narrow, by our tests."], "caution": "Some of these results are doubtful; see the notes after them.", "values": {"net_doping_per_cm3": [1e+18, 1e+19, 1e+20, 1e+21], "seebeck_coefficient_microvolt_per_K": {"300 K": [-388, -199, -62, null], "600 K": [-479, -284, -114, null], "900 K": [-532, -336, -154, null]}, "seebeck_coefficient_with_scattering_by_density_of_states_microvolt_per_K": {"300 K": [-339, -157, -38, null], "600 K": [-430, -236, -78, null], "900 K": [-482, -286, -111, null]}, "seebeck_coefficient_by_axis_microvolt_per_K": {"best conducting": {"300 K": [-389, -199, -62, null], "600 K": [-479, -284, -114, null], "900 K": [-533, -337, -155, null]}, "second": {"300 K": [-389, -199, -62, null], "600 K": [-479, -284, -114, null], "900 K": [-533, -336, -155, null]}, "third": {"300 K": [-388, -199, -61, null], "600 K": [-478, -283, -114, null], "900 K": [-531, -334, -152, null]}}, "conductivity_over_relaxation_time_1e18_per_ohm_m_s": {"300 K": [0.063, 0.62, 5.9, null], "600 K": [0.061, 0.61, 5.8, null], "900 K": [0.059, 0.59, 5.7, null]}, "conductivity_over_relaxation_time_by_axis_1e18_per_ohm_m_s": {"best conducting": {"300 K": [0.067, 0.66, 6.3, null], "600 K": [0.065, 0.65, 6.2, null], "900 K": [0.063, 0.63, 6.1, null]}, "second": {"300 K": [0.067, 0.66, 6.3, null], "600 K": [0.065, 0.64, 6.2, null], "900 K": [0.063, 0.62, 6.0, null]}, "third": {"300 K": [0.055, 0.55, 5.1, null], "600 K": [0.053, 0.53, 5.0, null], "900 K": [0.051, 0.51, 4.9, null]}}, "fermi_level_above_the_conduction_band_bottom_eV": {"300 K": [-0.05, 0.02, 0.17, null], "600 K": [-0.16, -0.03, 0.15, null], "900 K": [-0.29, -0.1, 0.13, null]}, "conductivity_mass_in_electron_masses": {"300 K": [0.45, 0.45, 0.48, null], "600 K": [0.46, 0.47, 0.48, null], "900 K": [0.48, 0.48, 0.5, null]}, "seebeck_mass_in_electron_masses": {"300 K": [0.44, 0.44, 0.45, null], "600 K": [0.45, 0.45, 0.46, null], "900 K": [0.45, 0.45, 0.46, null]}, "highest_power_factor_over_relaxation_time_1e10_W_per_m_K2_s": {"300 K": 2.8, "600 K": 7.7, "900 K": 14}, "doping_at_that_power_factor_per_cm3": {"300 K": 3e+19, "600 K": 8e+19, "900 K": 1e+20}, "seebeck_coefficient_at_that_power_factor_microvolt_per_K": {"300 K": -131, "600 K": -131, "900 K": -139}, "gap_of_these_bands_eV": 5.1}, "structure": {"cell": {"a": 5.287, "b": 9.182, "c": 9.984, "beta": 100.33}, "sites": [["Li", "4c", 0.25, 0.25, 0], ["Li", "4e", 0, 0.5852, 0.25], ["Li", "8f", 0.2354, 0.4222, 0.4991], ["Sn", "4e", 0, 0.2497, 0.25], ["Sn", "4e", 0, 0.9172, 0.25], ["O", "8f", 0.1108, 0.0832, 0.1331], ["O", "8f", 0.1346, 0.4076, 0.1305], ["O", "8f", 0.1362, 0.2404, 0.6331]], "relaxed_in": "r²SCAN", "starting_structure": "a calculated one from the Materials Project"}, "ground_state": {"method": "r²SCAN", "program": "dft", "energy_above_hull_meV_per_atom": 0, "magnetic_order": "none"}, "notes_on_the_results": {"notes": ["The bands are r²SCAN's, corrected by a fit to HSE06's own levels at 41 k-points. Near the edges the fit misses a point that is left out of it by about 8 meV, on average.", "The bands have a gap of 5.10 eV, against a gap of 4.12 eV in r²SCAN with spin–orbit coupling.", "Within 0.3 eV of their bottom, the conduction bands have minima at Γ (one valley). Near the valence band's top the fit misses one of HSE06's own levels by 32 meV.", "A null Seebeck coefficient at one doping is where the Fermi level would lie over 0.5 eV beyond the gap, which wasn't calculated."]}, "run_times": {"this_property": ["r²SCAN+SOC single point with band energies, 9 runs (24 atoms, 45 k-points): from 22 s (bands at 7 k-points) to 88 s (bands at 80 k-points) on 16 vCPUs (Intel Xeon), summing to 7.7 min.", "Gaussian-process model of a hybrid's correction to the bands, 3 runs: 2 s each on 4 vCPUs (AMD EPYC), summing to 6 s.", "HSE06+SOC single point with band energies, 3 runs (24 atoms, 24 k-points, light settings): from 2.9 min (bands at 12 k-points) to 3.4 min (bands at 9 k-points) on 16 vCPUs (Intel Xeon), summing to 9.7 min.", "BoltzTraP2, band interpolation and Boltzmann transport (24 atoms, 20 bands, 408 irreducible k-points): 4 s on 4 vCPUs (AMD EPYC).", "BoltzTraP2, band interpolation and search for valleys (24 atoms, 20 bands, 408 irreducible k-points): 2 s on 4 vCPUs (AMD EPYC).", "Together these used 4.6 vCPU-hours."]}}